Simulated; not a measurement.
{"formula": "CaAu2Ge", "space_group": "Cmcm", "property": "Bader charges", "method": {"name": "r²SCAN, with Bader's analysis of the density", "program": "our DFT code", "known_error": "In our tests on over 100 crystals, our DFT code's and VASP's mean charges of an element differed by 0.01 e in the median, and by about 0.3 e at most, in perchlorates, where our DFT code's match a calculation with all the electrons."}, "notes": ["A Bader charge is not an oxidation state: in a salt it's usually smaller, and in an alloy it also counts how the atoms share the space.", "Our own script averages the atoms' charges, and gives any maximum of the density on a bond between two like atoms of a non-metal or metalloid to those atoms.", "Electrons between the atoms, as in an electride, count as an atom's unless the density has a maximum there.", "The values leave out spin–orbit coupling."], "structure": {"cell": {"a": 4.301, "b": 10.409, "c": 7.204}, "sites": [["Ca", "4c", 0, 0.0589, 0.25], ["Au", "8f", 0, 0.3647, 0.0524], ["Ge", "4c", 0, 0.7705, 0.25]], "relaxed_in": "r²SCAN", "starting_structure": "a calculated one from the Alexandria database"}, "values": {"mean_charges_e": {"Ca": 1.44, "Au": -0.74, "Ge": 0.05}, "mean_basin_volumes_Å3": {"Ca": 13.3, "Au": 24.9, "Ge": 17.6}}, "ground_state": {"method": "r²SCAN", "program": "our DFT code", "energy_above_hull_meV_per_atom": 47, "magnetic_order": "none"}, "notes_on_the_results": {"notes": ["The remaining notes are on the crystal's structure and ground state.", "Another structure of this formula, one from Alexandria in space group Pnma, lies 10 meV per atom below the crystal."]}, "run_times": {"this_property": ["Our DFT code, r²SCAN single point with Bader charges (8 atoms, 576 k-points): 34 s on 4 vCPUs (AMD EPYC)."]}}